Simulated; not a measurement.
{"property": "core-level binding energies and their shifts (XPS)", "surface": "bare NiSi(010), in the setting Pnma, whose b is the shortest axis", "species": "PCl3 (phosphorus trichloride), adsorbed whole. 2 of its Cl are each bonded to 1 Ni of the surface; its P is bonded to 2 Si of the surface.", "structure_from": "r²SCAN+rVV10 in our DFT code relaxed it, after a search with a learned potential. It's the lowest structure found in which the adsorbate stays whole, but the search also met a lower product of a reaction. In that functional it lies at -2.41 eV from the clean slab and the free adsorbate.", "series": ["Core levels after adsorption of the compounds MCl3 on bare NiSi(010), in the setting Pnma, whose b is the shortest axis, changing the central atom M", "Core levels after adsorption of PCl3 on bare silicides and aluminides, changing the compound"], "slab": "The slab was cut from the bulk crystal, with 5 atomic layers. The lowest 2 are held at the bulk's places. Here its cell has 40 Ni, 40 Si, P and 3 Cl in all, on 1.13 nm², which makes 0.89 of the added species per nm². This five-layer slab takes a (1×2) distortion of up to 0.5 Å, which is calculated and not a measured one, and an adsorbate can change it. The clean face is metastable, as a rearranged form of a slab of 80 atoms lies about 0.1 eV lower in r²SCAN+rVV10.", "definition": "A binding energy is the energy that takes one electron out of that atom's core shell, with the other electrons relaxed and the nuclei held, as in the main line of an X-ray photoelectron spectrum (XPS). It counts from the Fermi level. For a shift from a gas, the clean face's work function is added. A shift is this line less the other, so that a positive one is a higher binding energy. Its initial-state part is the change in the depth of the shell's Kohn–Sham level without a hole, and its final-state part is the rest, which is negative where the hole is better screened. Satellites, multiplets and vibrations are left out.", "method": "Plane-wave PAW DFT in VASP 6.6.1, in r²SCAN, RPBE and PBEsol, all on that one structure, with a cutoff of 450 eV, real-space projectors, Gaussian smearing of 0.15 eV, a shifted 3×3 mesh, and the Coulomb kernel cut off across the vacuum. The PAW files are Ni, Si_GW, P_GW and Cl_GW. Each energy is the difference of two self-consistent total energies, with and without the hole (ΔSCF). The hole is spherical and has no spin, and the rest of the core is frozen. The runs have no spin. The electron goes to the Fermi level. Our own classical correction, for a charge and its mirror image with the calculated dipole, takes out the repulsion of the hole's periodic images. Charges are Bader's, from critic2, and count the hole's own. They're only a rough guide to a shift, since a hole makes its atom's basin swell, and the border between two atoms of one element moves easily. So a species' gain of Bader electrons overstates what the hole draws from the slab, most of all where its atom is bonded to the surface. A bond here is a distance within about 0.4 Å of the sum of two covalent radii.", "scale": "The calculation gives only differences, so each functional is made to match one measured line of each element, which no shift depends on: P 2p3/2 at 137.04 eV in PH3 gas (our estimate from the 136.87 eV of Perry et al., 1974, on a later calibration); Cl 2p3/2 at 207.39 eV in HCl gas (as given by Beach, 1985); Ni 2p3/2 at 852.8 eV from the Fermi level in NiAl (as given by Hsu et al., 1988); Si 2p3/2 at 107.1 eV in SiH4 gas (our estimate from the 107.3 eV that Ozaki et al., 2016 give for Si 2p, which we take for the doublet's centre).", "known_errors": "Our lab check was on faces of metals, clean and with atoms or small molecules. r²SCAN missed 19 measured shifts of the substrate's own top atoms by 0.07 eV on average, or 20% of their mean size (RPBE by 0.06 eV and PBEsol by 0.06 eV), and by 0.1 at most, and had the right sign in 15 of the 15 of 0.2 eV or more. It missed 34 binding energies by 0.20 eV on average, or 0.05% (RPBE by 0.26 eV and PBEsol by 0.27 eV), and by 0.7 at most. In a change of those from one species or surface to another it missed by 0.29 eV, or 23% of the changes' mean size. That met our own marks. It had no case like this one, with such a species on this sort of substrate, so these values' errors may be larger. The scale of Ni is set in a metallic crystal, and carries over to other materials less well. On such scales r²SCAN's binding energies of gases were off from measurements by -0.1 to +0.1 eV for Sn, -1.2 to -0.3 eV for Ti, -1.1 to -0.3 eV for Cr, +0.3 to +0.4 eV for Fe and +0.2 to +0.9 eV for Co (at most 0.3%), and no other element was tested. A distance between such a line and another element's has that error too, and shifts between like compounds should be surer. On the molecules by which we chose the PAW files, r²SCAN's shifts differed on average from those of all-electron PySCF, whose whole core relaxes, by 0.25 eV for P (7%; 6 molecules; 0.10 eV in the final-state part alone), 0.09 eV for Cl (3%; 7 molecules; 0.03 eV in the final-state part alone), 0.08 eV for Ni (8%; 3 molecules; 0.23 eV in the final-state part alone) and 0.18 eV for Si (7%; 6 molecules; 0.11 eV in the final-state part alone). In tests on Al, Cu or Ru, a line moved by 0.02 eV on average and 0.07 at most with the holes twice as far apart, at the same coverage (6 holes, in PBEsol); by 0.01 eV on average and 0.02 at most with a finer k-mesh (6 holes, in PBEsol); by 0.04 eV on average and 0.14 at most with a cutoff of 600 eV and exact projectors (6 holes, in r²SCAN). At the top of a tall species the holes' distance moved one by 0.11 eV. No thicker slab of a metal was tested. No shift of a surface species from a free molecule was checked against measurements, and such a one also has the error of the face's vacuum level. The lines are for this coverage, and include the field of the species in the other cells. In three PBEsol tests outside metals, a quarter of the coverage moved a line by 0.14 to 0.37 eV, or 14 to 27% of the species' change to the vacuum level. A line also depends on its structure: bonds 0.02 Å shorter moved one molecule's Hf 4f by 0.22 eV.", "substrate": {"about": "Its own lines are of a hole in a supercell of 96 atoms of the bulk crystal, at the slab's calculated lattice. The scales' crystals have lattices of their own, so even a pure metal's line can differ a little from the one that sets its scale.", "binding_energy_eV": {"Ni 2p3/2": {"r²SCAN": 853.74, "RPBE": 853.68, "PBEsol": 853.66}, "Si 2p3/2": {"r²SCAN": 99.57, "RPBE": 99.68, "PBEsol": 99.77}}, "clean_face's_work_function_eV": {"r²SCAN": 4.72, "RPBE": 4.54, "PBEsol": 4.73}, "work_function_with_the_species_in_r²SCAN_eV": 5.07}, "lines": [{"line": "P 2p3/2", "atom": "P1", "which_is": "P in PCl3, bonded to 3 Cl, and to 2 Si of the surface", "atoms_like_it_with_itself": 1, "bond_lengths_ang": {"Cl": [2.08, 2.34, 2.39], "surface Si": [2.39, 2.56]}, "height_over_the_clean_face's_outermost_heavy_atom_ang": 1.8, "binding_energy_eV": {"r²SCAN": 130.97, "RPBE": 130.89, "PBEsol": 130.95}, "shifts": [{"from": "free PCl3's P bonded to 3 Cl", "eV": {"r²SCAN": -4.17, "RPBE": -4.2, "PBEsol": -4.05}, "initial-state_part_in_r²SCAN_eV": -0.57, "final-state_part_in_r²SCAN_eV": -3.6}], "in_r²SCAN": {"bader_charge_without_and_with_the_hole_e": [0.47, 0.06], "species'_gain_of_bader_electrons_with_the_hole": 0.95, "correction_for_the_hole's_images_already_included_eV": 0.0}}, {"line": "Cl 2p3/2", "atom": "Cl2", "which_is": "Cl in PCl3, bonded to P, and to Ni of the surface", "atoms_like_it_with_itself": 2, "bond_lengths_ang": {"P": [2.34], "surface Ni": [2.27]}, "height_over_the_clean_face's_outermost_heavy_atom_ang": 2.1, "binding_energy_eV": {"r²SCAN": 198.35, "RPBE": 198.39, "PBEsol": 198.44}, "shifts": [{"from": "free PCl3's Cl bonded to P", "eV": {"r²SCAN": -3.32, "RPBE": -3.37, "PBEsol": -3.22}, "initial-state_part_in_r²SCAN_eV": -0.5, "final-state_part_in_r²SCAN_eV": -2.82}], "in_r²SCAN": {"bader_charge_without_and_with_the_hole_e": [-0.49, 0.0], "species'_gain_of_bader_electrons_with_the_hole": 0.59, "correction_for_the_hole's_images_already_included_eV": -0.01}}, {"line": "Cl 2p3/2", "atom": "Cl3", "which_is": "Cl in PCl3, bonded to P", "atoms_like_it_with_itself": 1, "bond_lengths_ang": {"P": [2.08]}, "height_over_the_clean_face's_outermost_heavy_atom_ang": 3.8, "binding_energy_eV": {"r²SCAN": 198.67, "RPBE": 198.66, "PBEsol": 198.68}, "shifts": [{"from": "free PCl3's Cl bonded to P", "eV": {"r²SCAN": -3.01, "RPBE": -3.1, "PBEsol": -2.97}, "initial-state_part_in_r²SCAN_eV": -0.42, "final-state_part_in_r²SCAN_eV": -2.59}], "in_r²SCAN": {"bader_charge_without_and_with_the_hole_e": [-0.49, 0.04], "species'_gain_of_bader_electrons_with_the_hole": 0.77, "correction_for_the_hole's_images_already_included_eV": -0.05}}, {"line": "Ni 2p3/2", "atom": "Ni4", "which_is": "surface Ni bonded to 4 Si, and to Cl of the species", "atoms_like_it_with_itself": 2, "bond_lengths_ang": {"Si": [2.23, 2.24, 2.31, 2.37], "species Cl": [2.27]}, "height_over_the_clean_face's_outermost_heavy_atom_ang": 0.1, "binding_energy_eV": {"r²SCAN": 852.95, "RPBE": 852.91, "PBEsol": 852.91}, "shifts": [{"from": "the substrate's own line", "eV": {"r²SCAN": -0.79, "RPBE": -0.77, "PBEsol": -0.75}, "initial-state_part_in_r²SCAN_eV": -0.75, "final-state_part_in_r²SCAN_eV": -0.04}], "in_r²SCAN": {"bader_charge_without_and_with_the_hole_e": [-0.33, 0.03], "range_of_the_like_atoms'_initial-state_shifts_from_this_one_eV": [0.0, 0.05], "correction_for_the_hole's_images_already_included_eV": 0.0}}, {"line": "Si 2p3/2", "atom": "Si5", "which_is": "surface Si bonded to 4 Ni and Si, and to P of the species", "atoms_like_it_with_itself": 2, "bond_lengths_ang": {"Ni": [2.28, 2.39, 2.41, 2.42], "Si": [2.49], "species P": [2.39]}, "height_over_the_clean_face's_outermost_heavy_atom_ang": 0.1, "binding_energy_eV": {"r²SCAN": 99.39, "RPBE": 99.48, "PBEsol": 99.6}, "shifts": [{"from": "the substrate's own line", "eV": {"r²SCAN": -0.17, "RPBE": -0.2, "PBEsol": -0.17}, "initial-state_part_in_r²SCAN_eV": -0.15, "final-state_part_in_r²SCAN_eV": -0.02}], "in_r²SCAN": {"bader_charge_without_and_with_the_hole_e": [0.54, -0.36], "range_of_the_like_atoms'_initial-state_shifts_from_this_one_eV": [0.0, 0.2], "correction_for_the_hole's_images_already_included_eV": 0.0}}], "agreement_of_the_functionals": {"shifts_whose_sign_they_agree_on": 5, "shifts_whose_sign_they_disagree_on": 0, "their_mean_span": "0.10 eV, or 4% of the shifts' mean size"}, "clean_face's_top_atoms'_binding_energies_in_r²SCAN_eV": ["Si bonded to 4 Ni and Si, 0.0 Å deep: 98.99", "Ni bonded to 4 Si, 0.0 Å deep: 852.90", "Si bonded to 5 Ni, 0.0 Å deep: 99.49", "Ni bonded to 5 Si, 0.1 Å deep: 852.82", "Ni bonded to 6 Si, 1.4 Å deep: 853.49", "Si bonded to 6 Ni and Si, 1.7 Å deep: 99.35", "Ni bonded to 6 Si, 2.0 Å deep: 853.55"], "structure": {"about": "In Å, with z along the outward normal. The atoms with lines are numbered, and the rest of the species and the slab's nearest atoms follow.", "cell_ang": [[10.179, 0.0, 0.0], [0.0, 11.095, 0.0], [0.0, 0.0, 21.0]], "atoms": ["P1 0.00 0.00 0.00", "Cl2 1.51 1.75 0.32", "Cl3 -0.60 0.37 1.95", "Ni4 2.03 2.62 -1.72", "Si5 -1.27 1.13 -1.69", "Cl -1.30 -1.99 0.17", "Si 2.99 3.61 -3.47", "Si 3.78 1.25 -1.98", "Ni -0.52 -2.98 -1.68", "Ni -2.97 2.63 -1.79", "Si 0.55 1.78 -3.27", "Si 1.33 4.88 -1.87", "Ni -2.86 0.10 -3.15", "Ni -0.34 -0.44 -3.27", "Ni -0.47 3.40 -1.94", "Si 1.18 -1.45 -1.74", "Ni 4.69 3.35 -1.99", "Ni 2.18 0.13 -3.24", "Si -2.04 3.61 -3.53", "Ni -3.01 -3.74 -1.95", "Si -3.86 -1.55 -1.88", "Si -1.29 0.67 -5.03", "Ni 2.11 2.19 -5.07", "Si -1.91 -2.12 -3.28", "Si -4.41 1.76 -3.27"]}, "run_times": ["the ground state of a slab in VASP, in PBEsol and then RPBE and then r²SCAN (84 atoms): 1,447 s on 16 vCPUs (Intel Xeon).", "a core hole of a slab in VASP, in PBEsol and then RPBE and then r²SCAN, 5 runs (84 atoms): 1,310 to 1,996 s each on 16 vCPUs (AMD EPYC, Intel Xeon)."]}